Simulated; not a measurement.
{"series": "Reduction of M(IV) with 3 × chloride, at a net charge of −2, to M(II), with a proton for each electron", "what_changes": "the element M", "about": "These values are gathered from the members' own records, and the series may have further members that aren't given here. A pair of members is compared in the methods that have both. The methods disagree on it if two put it in opposite orders, each by more than any stated margin, and it's otherwise too close to tell if one is within that margin. Signs are counted likewise. A percentage is null where the mean size is within the margin. Agreement between methods doesn't show that they're right.", "quantities": [{"quantity": "standard potential against the hydrogen electrode, in V, with 12 outer waters", "methods_and_checks": ["Single points in def2-TZVPD and SMD water, with any CCSD(T) in a local approximation (DLPNO) and near its basis limit, on B3LYP-D4's structures and vibrations of the lowest forms that a learned potential proposed, at 25 °C. Any CCSD(T) has ωB97M-V's outer waters. All methods share their arrangements, which scatter by about 6 kJ/mol a solute, so small differences between members may be chance. Against 76 potentials that were measured, or follow from measured constants, ωB97M-V's values with 12 outer waters were 0.20 V off on average (34% of their mean size), with a mean error of +0.12. The other methods' average misses were: PBE0-D3(BJ) 0.19, r²SCAN-D4 0.31, CCSD(T) 0.08 (on 12). Between like-charged cases that differ only in the ion or the ligand, the 104 changes were off by 35% of their measured mean size, and 96% of the 83 of 0.2 V or more had the right sign. Within one oxidation state, the 46 changes were off by 14% of their measured mean size, and 100% of the 35 of 0.2 V or more had the right sign. The check of ωB97M-V, whose marks were 0.3 V, 50% and 85%, was passed."], "members": [{"member": "Sn", "note": "[SnCl₃(OH)₃]²⁻ + 2 H⁺ + 2 e⁻ ⇌ [SnCl₃(OH)]²⁻ + 2 H₂O. Its record lists a doubt.", "ωB97M-V": 0.18, "PBE0-D3(BJ)": 0.3, "r²SCAN-D4": 0.11, "CCSD(T)": 0.15}, {"member": "Pt", "note": "[PtCl₃(OH)₃]²⁻ + 2 H⁺ + 2 e⁻ ⇌ [PtCl₃(OH)]²⁻ + 2 H₂O.", "ωB97M-V": 1.08, "PBE0-D3(BJ)": 1.1, "r²SCAN-D4": 0.8, "CCSD(T)": 1.04}], "agreement": {"margin": 0.05, "all methods": {"on_each_member's_sign": {"agree": 2, "disagree": 0}, "on_each_pair's_order": {"agree": 1, "disagree": 0}}, "PBE0-D3(BJ) against ωB97M-V": {"on_each_member's_sign": {"agree": 2, "disagree": 0}, "on_each_pair's_order": {"agree": 1, "disagree": 0}, "mean_difference": 0.07, "mean_absolute_difference_as_percent_of_the_mean_size": 11.1, "mean_absolute_difference_in_changes_between_members_as_percent_of_their_mean_size": 11.1}, "r²SCAN-D4 against ωB97M-V": {"on_each_member's_sign": {"agree": 2, "disagree": 0}, "on_each_pair's_order": {"agree": 1, "disagree": 0}, "mean_difference": -0.175, "mean_absolute_difference_as_percent_of_the_mean_size": 27.8, "mean_absolute_difference_in_changes_between_members_as_percent_of_their_mean_size": 23.3}, "CCSD(T) against ωB97M-V": {"on_each_member's_sign": {"agree": 2, "disagree": 0}, "on_each_pair's_order": {"agree": 1, "disagree": 0}, "mean_difference": -0.035, "mean_absolute_difference_as_percent_of_the_mean_size": 5.6, "mean_absolute_difference_in_changes_between_members_as_percent_of_their_mean_size": 1.1}}}, {"quantity": "standard potential against the hydrogen electrode, in V, with no outer waters", "methods_and_checks": ["Single points in def2-TZVPD and SMD water, with any CCSD(T) in a local approximation (DLPNO) and near its basis limit, on B3LYP-D4's structures and vibrations of the lowest forms that a learned potential proposed, at 25 °C. Each species' form was chosen by ωB97M-V, allowing for outer waters, and so needn't be its lowest without them, or in another method. Against 76 potentials that were measured, or follow from measured constants, ωB97M-V's values with no outer waters were 0.47 V off on average (83% of their mean size), with a mean error of +0.43. The other methods' average misses were: PBE0-D3(BJ) 0.36, r²SCAN-D4 0.27, LC-ωPBE-D3(BJ) 0.44, CCSD(T) 0.29 (on 12). Between like-charged cases that differ only in the ion or the ligand, the 104 changes were off by 29% of their measured mean size, and 99% of the 83 of 0.2 V or more had the right sign. Within one oxidation state, the 46 changes were off by 18% of their measured mean size, and 100% of the 35 of 0.2 V or more had the right sign. The check of ωB97M-V, whose marks were 0.3 V, 50% and 85%, was missed."], "members": [{"member": "Sn", "note": "[SnCl₃(OH)₃]²⁻ + 2 H⁺ + 2 e⁻ ⇌ [SnCl₃(OH)]²⁻ + 2 H₂O. Its record lists a doubt.", "ωB97M-V": 0.24, "PBE0-D3(BJ)": 0.31, "r²SCAN-D4": 0.15, "LC-ωPBE-D3(BJ)": 0.14, "CCSD(T)": 0.21}, {"member": "Pt", "note": "[PtCl₃(OH)₃]²⁻ + 2 H⁺ + 2 e⁻ ⇌ [PtCl₃(OH)]²⁻ + 2 H₂O.", "ωB97M-V": 1.16, "PBE0-D3(BJ)": 1.12, "r²SCAN-D4": 0.84, "LC-ωPBE-D3(BJ)": 1.15, "CCSD(T)": 1.12}], "agreement": {"margin": 0.05, "all methods": {"on_each_member's_sign": {"agree": 2, "disagree": 0}, "on_each_pair's_order": {"agree": 1, "disagree": 0}}, "PBE0-D3(BJ) against ωB97M-V": {"on_each_member's_sign": {"agree": 2, "disagree": 0}, "on_each_pair's_order": {"agree": 1, "disagree": 0}, "mean_difference": 0.015, "mean_absolute_difference_as_percent_of_the_mean_size": 7.9, "mean_absolute_difference_in_changes_between_members_as_percent_of_their_mean_size": 12.0}, "r²SCAN-D4 against ωB97M-V": {"on_each_member's_sign": {"agree": 2, "disagree": 0}, "on_each_pair's_order": {"agree": 1, "disagree": 0}, "mean_difference": -0.205, "mean_absolute_difference_as_percent_of_the_mean_size": 29.3, "mean_absolute_difference_in_changes_between_members_as_percent_of_their_mean_size": 25.0}, "LC-ωPBE-D3(BJ) against ωB97M-V": {"on_each_member's_sign": {"agree": 2, "disagree": 0}, "on_each_pair's_order": {"agree": 1, "disagree": 0}, "mean_difference": -0.055, "mean_absolute_difference_as_percent_of_the_mean_size": 7.9, "mean_absolute_difference_in_changes_between_members_as_percent_of_their_mean_size": 9.8}, "CCSD(T) against ωB97M-V": {"on_each_member's_sign": {"agree": 2, "disagree": 0}, "on_each_pair's_order": {"agree": 1, "disagree": 0}, "mean_difference": -0.035, "mean_absolute_difference_as_percent_of_the_mean_size": 5.0, "mean_absolute_difference_in_changes_between_members_as_percent_of_their_mean_size": 1.1}}}]}